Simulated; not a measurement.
{"material": "amorphous Ge₁₁Ga₈Se₈₁", "nominal_atomic_percent": {"Ga": 8.0, "Ge": 11.0, "Se": 81.0}, "how_its_cells_were_made": "A learned potential (a NEP) cooled 6 melts of about 100 atoms (starting temperature 1200 K) at 0.7 K/ps, under 0.3 GPa, and another, PET-MAD, annealed them. VASP, in r²SCAN+rVV10 without spin, then relaxed each glass's atoms and volume at 0 K. The melts were cooled under a load, which was chosen to bring six trial glasses near their measured densities. So fast a quench leaves more disorder than a real glass has, and the composition may really crystallise or unmix.", "cell": "Number 3 of 6. One cell's values scatter about the glass's.", "atoms_in_the_cell": {"Ga": 8, "Ge": 11, "Se": 81}, "structure": {"method": "A learned potential's quench, last relaxed in r²SCAN+rVV10 by our DFT code.", "cubic_cell_side_angstrom": 14.443, "positions_angstrom": {"Ga": [[8.14, 10.54, 12.07], [4.42, 0.47, 4.07], [6.68, 3.14, 4.84], [4.57, 1.69, 7.5], [8.25, 9.15, 1.04], [11.55, 10.36, 1.36], [7.38, 8.99, 5.14], [6.36, 8.4, 9.74]], "Ge": [[5.53, 11.64, 10.69], [12.97, 12.53, 13.25], [1.59, 1.64, 9.45], [2.45, 12.61, 2.47], [5.62, 6.15, 3.76], [13.9, 6.95, 3.99], [10.08, 11.15, 5.69], [11.19, 1.05, 0.2], [0.27, 13.92, 11.2], [5.3, 8.78, 1.53], [7.67, 1.09, 7.96]], "Se": [[6.65, 10.75, 6.62], [12.63, 3.24, 2.25], [10.74, 11.45, 7.98], [3.11, 7.1, 13.39], [5.98, 6.05, 10.22], [7.65, 5.71, 2.54], [1.03, 12.65, 5.87], [9.59, 8.92, 11.02], [1.11, 4.6, 2.03], [5.37, 13.94, 13.57], [2.46, 7.2, 6.16], [11.82, 5.95, 4.59], [3.99, 11.17, 8.94], [4.71, 9.06, 8.13], [9.22, 0.26, 13.55], [1.16, 8.78, 7.28], [12.79, 4.92, 10.1], [8.33, 11.2, 14.32], [3.35, 4.78, 13.58], [3.01, 7.62, 11.1], [6.6, 3.16, 7.31], [5.86, 9.55, 11.84], [9.7, 5.18, 14.4], [11.3, 6.48, 9.28], [9.52, 0.56, 6.55], [10.45, 2.15, 2.15], [4.0, 13.07, 11.87], [2.56, 14.43, 0.82], [6.88, 9.98, 2.93], [5.81, 14.13, 8.07], [7.96, 0.09, 1.06], [13.87, 8.66, 11.26], [8.6, 4.45, 4.34], [0.14, 6.8, 1.72], [0.85, 6.95, 10.48], [6.75, 7.53, 0.13], [0.99, 1.67, 11.75], [14.17, 2.13, 8.03], [10.45, 3.88, 12.65], [6.69, 2.15, 1.36], [3.04, 1.41, 5.75], [7.71, 12.46, 10.66], [10.17, 11.99, 2.39], [10.77, 7.3, 13.96], [2.14, 10.56, 1.28], [12.33, 13.65, 11.26], [8.58, 1.63, 10.14], [9.81, 8.88, 5.13], [11.88, 10.47, 13.42], [4.57, 4.13, 4.29], [12.34, 2.64, 13.28], [3.5, 1.67, 2.07], [1.45, 13.69, 9.14], [0.39, 13.0, 3.62], [8.06, 12.36, 5.59], [1.21, 4.05, 14.21], [10.37, 8.15, 1.71], [0.86, 12.27, 12.77], [8.12, 5.43, 10.82], [5.52, 1.47, 12.29], [10.83, 1.97, 9.49], [6.79, 0.89, 4.02], [8.57, 8.95, 8.92], [10.59, 2.55, 7.23], [6.72, 3.04, 13.59], [2.2, 10.69, 6.13], [13.85, 10.36, 9.66], [3.85, 7.36, 2.67], [0.97, 5.6, 5.29], [9.23, 5.46, 8.75], [11.51, 12.4, 4.29], [12.68, 3.75, 4.51], [4.37, 12.54, 3.73], [12.33, 9.7, 7.98], [14.06, 4.46, 8.13], [4.23, 10.45, 0.21], [13.66, 9.28, 4.38], [6.22, 7.06, 5.86], [3.52, 2.89, 9.3], [13.74, 9.79, 2.08], [12.94, 13.95, 0.71]]}}, "density": {"method": "The volume that VASP's r²SCAN+rVV10 gave after the learned potential's quench.", "known_error": "It was about 4% under the measured density in 32 chalcogenide glasses and films.", "g_per_cm3": 4.27}, "thermal_conductivity": {"method": "Calculated by the harmonic theory of Allen and Feldman, in r²SCAN+rVV10 without spin, by our plane-wave PAW DFT code. That relaxed the cell's atoms again at its volume, to 0.003 eV/Å, and found its force constants by perturbation theory, at 420 eV and Γ. They were interpolated to 4×4×4 wavevectors. The long-ranged forces of the Born charges are left out in this cell, where the filled and empty levels at that k-point, which may be a defect's, lie within 0.5 eV, and the levels there are smeared by 0.05 eV. A mode's diffusivity sums its couplings to the others by the heat flux, and we gave that sum's delta function a Gaussian's standard deviation of 0.38 meV, which is four spacings of the lower half of the modes. The modes have Bose–Einstein statistics, and the structure is frozen at every temperature. Anharmonicity, the long free paths of sound waves, any electrons' heat and a film's interfaces are left out.", "known_error": "It usually reads low, and it failed its check on changes. For about 35 chalcogenide glasses and films at room temperature, it gave a median of about 0.75 of the measured value, and 0.6 to 1.15 for eight in ten. Most bulk selenides read about 0.7, as did Ge₂Sb₂Te₅, the best-measured film, while one laboratory's films and two Te-rich glasses mostly read high. It followed the changes among bulk Ge–Ga–Se glasses, but among like tellurides it did worse than assuming none. Other temperatures are unchecked, and many such glasses soften or crystallise below 600 K.", "at_300_k_w_per_m_k": 0.136, "along_x_y_and_z_at_300_k_w_per_m_k": [0.133, 0.136, 0.139], "by_temperature_w_per_m_k": {"100 K": 0.124, "150 K": 0.131, "200 K": 0.134, "250 K": 0.135, "300 K": 0.136, "400 K": 0.137, "500 K": 0.137, "600 K": 0.138}}, "run_times": ["r²SCAN+rVV10 relaxation, perturbation theory and Allen–Feldman sums in our DFT code (100 atoms): 3,686 s on 16 vCPUs (AMD EPYC)."]}